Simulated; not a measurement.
{"formula": "K2BaZn3F12", "space_group": "R-3m", "property": "plasma frequency and Fermi velocity", "method": {"name": "r²SCAN", "program": "The DFT code and BoltzTraP2 26.3.1", "known_error": "In our tests on 28 metals, its plasma frequencies missed the measured ones by 13% in the median and were mostly too high, most of all in the magnets Fe and FeSn, at 1.7 and 2.6 times the measured."}, "notes": ["BoltzTraP2 interpolated the bands from 595 irreducible k-points. The sums over the Fermi surface are at 300 K, without spin–orbit coupling. The plasma frequency is Drude's, unscreened. All electrons are taken to have one mean free path λ, which isn't calculated. Correlations that make electrons heavier are left out.", "These are the figures of the magnetic order that is given, and can change much with that order.", "The remaining notes are on the crystal's structure and ground state.", "Without a U, r²SCAN can turn an insulating oxide or halide with moments into a metal.", "r²SCAN can give a metal moments that are too large, or that the real one lacks, and can choose the wrong order."], "caution": "Some of these results are doubtful; see the notes after them.", "values": {"plasma_frequency_eV": 0.83, "rms_fermi_velocity_1e5_m_per_s": 1.39, "resistivity_times_mean_free_path_1e-16_ohm_m2": 105, "lowest_plasma_frequency_eV": 0.09, "highest_plasma_frequency_eV": 1.01, "resistivity_times_mean_free_path_along_best_axis_1e-16_ohm_m2": 70.2, "resistivity_times_mean_free_path_along_worst_axis_1e-16_ohm_m2": null, "spin_polarisation_of_current_percent": -100}, "structure": {"cell": {"a": 7.492, "c": 16.746}, "sites": [["K", "6c", 0, 0, 0.388], ["Ba", "3a", 0, 0, 0], ["Zn", "9d", 0.5, 0, 0.5], ["F", "18h", 0.1275, 0.8725, 0.1418], ["F", "18h", 0.1389, 0.8611, 0.7239]], "relaxed_in": "r²SCAN", "starting_structure": "a calculated one from the Alexandria database"}, "ground_state": {"method": "r²SCAN", "program": "dft", "energy_above_hull_meV_per_atom": 32, "magnetic_order": "ferromagnetic", "kind_of_order_is_decided_in_this_method": false}, "notes_on_the_results": {"notes": ["The plasma frequency is 1.01 eV in the ab plane and 0.09 along c, with a root mean square of 0.83.", "The resistivity times λ is 70.2 × 10⁻¹⁶ Ω m² in the ab plane and 7500 along c, with a harmonic mean of 105. A product of over 999 isn't given as a value, since it is only rough, and the k-mesh's noise can make it far too low.", "The mean plasma frequency is 0.00 eV for the majority spin and 0.83 eV for the minority spin, which add in squares. In these sums the two spins have 0.00 and 0.21 states per eV and atom. With one relaxation time, the current's spin polarisation is 100%, in favour of the minority spin.", "A plasma frequency under 0.2 eV may be mostly the k-mesh's noise.", "In this method it has few carriers, whose number rests on a slight overlap of the bands, so these figures are only rough.", "The remaining notes are on the crystal's structure and ground state.", "The magnetic order is undecided, since the lowest states are too close to rank with confidence."]}, "run_times": {"this_property": ["r²SCAN single point with band energies, 8 runs (18 atoms, 400 k-points, spin-polarised): from 28 s (bands at 44 k-points) to 95 s (bands at 320 k-points) on 16 vCPUs, summing to 8.1 min.", "BoltzTraP2, band interpolation and Boltzmann transport, 4 runs (18 atoms, 7 bands): from 3 s (44 irreducible k-points) to 4 s (595 irreducible k-points) on 4 vCPUs (AMD EPYC), summing to 15 s.", "Together these used 2.2 vCPU-hours."]}}